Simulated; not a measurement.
{"formula": "Ca3PbSe4", "space_group": "Cmmm", "property": "refractive index and optical absorption", "method": {"name": "r²SCAN with spin–orbit coupling, by independent particles, with the shift that would give HSE06's gap without the coupling, and without excitons, local fields or phonons", "program": "dft", "known_error": "In our tests it missed 15 measured gaps of compounds of Tl, Pb or Bi by 0.4 eV on average, mostly too low, and eight refractive indices were 4% too high."}, "notes": ["Each transition is smeared by 0.1 eV, which limits how well an onset is placed.", "The remaining notes are on the crystal's structure and ground state.", "The gap in r²SCAN+rVV10 is typically 20 to 30% too narrow, by our tests.", "With spin–orbit coupling a gap in r²SCAN+rVV10 is usually too narrow, so it needn't be nearer the real one than the gap without."], "values": {"refractive_index_at_long_wavelengths": 2.58, "electronic_permittivity": 6.67, "refractive_index_at_589_nm": 2.83, "refractive_index_at_589_nm_by_polarisation": {"along a": 2.84, "along b": 2.8, "along c": 2.85}, "birefringence_at_long_wavelengths": 0.021, "birefringence_at_589_nm": 0.052, "abbe_number": null, "onset_of_direct_absorption_at_1_per_μm_eV": 2.58, "onset_above_band_gap_eV": 0.03, "onset_of_direct_absorption_at_10_per_μm_eV": 3.13, "direct_absorption_at_589_nm_per_μm": 0, "efficiency_of_an_ideal_solar_cell_0.5_μm_thick_by_direct_absorption_percent": 10.7}, "structure": {"cell": {"a": 8.476, "b": 11.966, "c": 4.22}, "sites": [["Ca", "2a", 0, 0, 0], ["Ca", "4f", 0.25, 0.25, 0.5], ["Pb", "2b", 0.5, 0, 0], ["Se", "4h", 0.2408, 0, 0.5], ["Se", "4i", 0, 0.2458, 0]], "relaxed_in": "r²SCAN+rVV10", "starting_structure": "a calculated one from the Alexandria database"}, "ground_state": {"method": "r²SCAN+rVV10", "program": "dft", "energy_above_hull_meV_per_atom": 19, "magnetic_order": "none"}, "notes_on_the_results": {"notes": ["Every transition is moved up by 0.24 eV, which without the coupling would make the least direct gap 2.97 eV, as in HSE06. The coupling narrows r²SCAN's least direct gap by 0.42 eV, to 2.31 eV, which the shift makes 2.55 eV. The band gap is taken as 2.55 eV too, since the change in r²SCAN's would leave the one in HSE06 at 2.73 eV, above that direct gap.", "Some polarisation reaches 1 per μm at 2.55 eV, and at 2.83 eV all of them do, a spread of 0.27 eV. By axis, it is first reached at 2.57 eV along a, 2.83 eV along b and 2.55 eV along c.", "Up to 10 eV, the mean ε₂, smoothed by 0.1 eV, has a peak of 12 at 5.1 eV.", "The mean index rises by 0.2936 from 656 to 486 nm, for an Abbe number of 6.2, which doesn't count, since the crystal absorbs at or near those wavelengths.", "Sunlight (AM1.5G) offers 5.6 mA/cm² above the band gap of 2.55 eV, of which a film 500 nm thick on a mirror, with no reflection at its front, absorbs 5.2. With only the radiative loss of a perfect absorber with that gap, a film's efficiency would be 10.7%.", "Without the coupling, by the same functional and shift, absorption would reach 1 per μm at 3.10 eV, which is 0.16 eV above its band gap of 2.94 eV; the spread between polarisations would be 0.49 eV; the index at 589 nm would be 2.73; the Abbe number would be 10.4; a film's efficiency would be 3.6%."]}, "run_times": {"this_property": ["r²SCAN single point, 2 runs (8 atoms): 8 s (54 k-points) and 17 s (225 k-points) on 4 vCPUs (Intel Xeon).", "r²SCAN single point with band energies, 3 runs (8 atoms, 54 k-points): from 9 s (bands at 11 k-points) to 24 s (bands at 76 k-points) on 4 vCPUs (Intel Xeon), summing to 47 s.", "HSE06 single point with band energies (8 atoms, 54 k-points, bands at 5 k-points): 18 s on 16 vCPUs (Intel Xeon).", "r²SCAN+SOC single point with band energies (8 atoms, 54 k-points, with a search for the band edges over many further k-points): 7 s on 16 vCPUs (AMD EPYC).", "r²SCAN+SOC single point with independent-particle optics (8 atoms, 54 k-points, 3,456-point k-mesh for the optics, 216 bands): 11 min on 16 vCPUs (Intel Xeon).", "r²SCAN single point with independent-particle optics (8 atoms, 54 k-points, 3,456-point k-mesh for the optics, 108 bands): 70 s on 16 vCPUs (Intel Xeon).", "r²SCAN single point with independent-particle optics (8 atoms, 80 k-points, 20-point k-mesh for the optics, 108 bands, k·p interpolation between the k-points): 42 s on 4 vCPUs (Intel Xeon).", "Together these used 3.4 vCPU-hours."]}}